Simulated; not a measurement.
{"material": "amorphous Si₃N₄ on GaN", "family": "amorphous insulators on GaN and silicon carbide", "design": {"channel": "GaN", "host": "Si", "guest": null, "share": 0.4, "nitrogen": 1}, "what": "one periodic stack of amorphous Si₃N₄ and GaN(0001), with two interfaces", "formula": "Ga120H18N206Si60", "method": "Quenched from the melt with the learned potential PET-MAD, and partly relaxed in r²SCAN with the channel's inner planes held. The barriers use this stack's line-up, HSE06 edges for the channel, and dielectric-dependent PBE0 edges for the vibrating glass. The channel is two mirrored halves, whose backs are capped with hydrogen and face each other across a gap.", "check_against_measurements": {"summary": "Barriers for holes were compared with 18 photoemission values from three groups, mostly of simple oxides on GaN. A change of insulator within one group's values was 0.63 eV off, against 1.03 eV for predicting no change, but among the metal oxides alone it was hardly better than predicting no change. Barriers for electrons failed the same check (1.6 eV off, no better than no change), and oxynitrides, the interface's own dipole and the other properties are unchecked.", "properties": {"barrier for holes": {"bar": "missed, with an error in a change of 0.63 eV, where 0.5 was allowed and predicting no change gives 1.03", "least_change_taken_as_resolved": "0.65 eV"}}, "failed": {"barrier for electrons": "an error in a change of 1.63 eV, against a bar of 0.50 and 1.60 for predicting no change"}}, "known_limit": "Against 12 measured cases on GaN and SiC, ten of this method's conduction edges were within about 0.8 eV, as often high as low. MgO's was about 3 eV too low, and that of an oxide of Al and Ti 1.5 eV too high. So a change in the barrier for electrons between insulators was no better than predicting none.", "caveats": ["By our own rule, a cell is partly crystallised if its cations' strongest Bragg peak is over half a perfect crystal's. Glassy ones have 0.15 to 0.4 of it, and some lie between.", "The hybrid's gaps of these glasses can miss those of real films by about 2 eV either way. Silica's is 9.9 eV against a measured 8.9 (Afanas'ev and Stesmans, 2000), and MgO's barriers on GaN are 2.3 eV for holes and 0.1 for electrons, against a measured 1.2 and 2.8 (Supardan and colleagues, 2019)."], "against_photoemission": "In this design's mean, the barrier for holes is 0.41 eV above one group's measured value.", "quench_ps": 13.8, "partly_crystallised": false, "strongest_bragg_peak_of_the_cations": 0.275, "barriers_ev": {"electrons": 1.551, "holes": -0.051}, "r2scan_gap_at_one_k_point_ev": 0.983, "largest_force_left_ev_angstrom": 0.138, "structure_from_learned_potential": {"lattice_angstrom": [[9.567, 5.524, 0.0], [-9.567, 5.524, 0.0], [0.0, 0.0, 45.546]], "sites_fractional": [["Ga", 0.9981, 0.4956, 0.6153], ["Ga", 0.1671, 0.8332, 0.6145], ["Ga", 0.0047, 0.9966, 0.6124], ["Ga", 0.1744, 0.3409, 0.616], ["Ga", 0.3292, 0.672, 0.6163], ["Ga", 0.3385, 0.1681, 0.6153], ["Ga", 0.5007, 0.5163, 0.6198], ["Ga", 0.6736, 0.8387, 0.6169], ["Ga", 0.5058, 0.9988, 0.6193], ["Ga", 0.6619, 0.3272, 0.6142], ["Ga", 0.8303, 0.6558, 0.6145], ["Ga", 0.8439, 0.1694, 0.6154], ["N", 0.1611, 0.6652, 0.6011], ["N", 0.3382, 0.9978, 0.6019], ["N", 0.1707, 0.1691, 0.6024], ["N", 0.3374, 0.5082, 0.6015], ["N", 0.5031, 0.8341, 0.6035], ["N", 0.4991, 0.3426, 0.603], ["N", 0.6703, 0.6701, 0.6029], ["N", 0.8382, 0.0002, 0.6008], ["N", 0.6706, 0.1624, 0.602], ["N", 0.8312, 0.4921, 0.6007], ["N", 0.9982, 0.8268, 0.6005], ["N", 0.0057, 0.3365, 0.6007], ["Ga", 0.1659, 0.666, 0.5586], ["Ga", 0.3347, 0.9995, 0.5591], ["Ga", 0.1678, 0.168, 0.5589], ["Ga", 0.3345, 0.5013, 0.5592], ["Ga", 0.5004, 0.8339, 0.5599], ["Ga", 0.4997, 0.3358, 0.5596], ["Ga", 0.6662, 0.6667, 0.5595], ["Ga", 0.8332, 0.9999, 0.5584], ["Ga", 0.6669, 0.1653, 0.5593], ["Ga", 0.8334, 0.4988, 0.5583], ["Ga", 0.9997, 0.8319, 0.558], ["Ga", 0.0007, 0.3338, 0.5585], ["N", 0.0, 0.5, 0.5449], ["N", 0.1667, 0.8333, 0.5449], ["N", 0.0, 0.0, 0.5449], ["N", 0.1667, 0.3333, 0.5449], ["N", 0.3333, 0.6667, 0.5449], ["N", 0.3333, 0.1667, 0.5449], ["N", 0.5, 0.5, 0.5449], ["N", 0.6667, 0.8333, 0.5449], ["N", 0.5, 0.0, 0.5449], ["N", 0.6667, 0.3333, 0.5449], ["N", 0.8333, 0.6667, 0.5449], ["N", 0.8333, 0.1667, 0.5449], ["Ga", 0.0, 0.5, 0.502], ["Ga", 0.1667, 0.8333, 0.502], ["Ga", 0.0, 0.0, 0.502], ["Ga", 0.1667, 0.3333, 0.502], ["Ga", 0.3333, 0.6667, 0.502], ["Ga", 0.3333, 0.1667, 0.502], ["Ga", 0.5, 0.5, 0.502], ["Ga", 0.6667, 0.8333, 0.502], ["Ga", 0.5, 0.0, 0.502], ["Ga", 0.6667, 0.3333, 0.502], ["Ga", 0.8333, 0.6667, 0.502], ["Ga", 0.8333, 0.1667, 0.502], ["N", 0.1667, 0.6667, 0.4879], ["N", 0.3333, 1.0, 0.4879], ["N", 0.1667, 0.1667, 0.4879], ["N", 0.3333, 0.5, 0.4879], ["N", 0.5, 0.8333, 0.4879], ["N", 0.5, 0.3333, 0.4879], ["N", 0.6667, 0.6667, 0.4879], ["N", 0.8333, 1.0, 0.4879], ["N", 0.6667, 0.1667, 0.4879], ["N", 0.8333, 0.5, 0.4879], ["N", 0.0, 0.8333, 0.4879], ["N", 1.0, 0.3333, 0.4879], ["Ga", 0.1667, 0.6667, 0.445], ["Ga", 0.3333, 1.0, 0.445], ["Ga", 0.1667, 0.1667, 0.445], ["Ga", 0.3333, 0.5, 0.445], ["Ga", 0.5, 0.8333, 0.445], ["Ga", 0.5, 0.3333, 0.445], ["Ga", 0.6667, 0.6667, 0.445], ["Ga", 0.8333, 1.0, 0.445], ["Ga", 0.6667, 0.1667, 0.445], ["Ga", 0.8333, 0.5, 0.445], ["Ga", 0.0, 0.8333, 0.445], ["Ga", 1.0, 0.3333, 0.445], ["N", 0.0, 0.5, 0.4309], ["N", 0.1667, 0.8333, 0.4309], ["N", 0.0, 0.0, 0.4309], ["N", 0.1667, 0.3333, 0.4309], ["N", 0.3333, 0.6667, 0.4309], ["N", 0.3333, 0.1667, 0.4309], ["N", 0.5, 0.5, 0.4309], ["N", 0.6667, 0.8333, 0.4309], ["N", 0.5, 0.0, 0.4309], ["N", 0.6667, 0.3333, 0.4309], ["N", 0.8333, 0.6667, 0.4309], ["N", 0.8333, 0.1667, 0.4309], ["Ga", 0.0, 0.5, 0.3879], ["Ga", 0.1667, 0.8333, 0.3879], ["Ga", 0.0, 0.0, 0.3879], ["Ga", 0.1667, 0.3333, 0.3879], ["Ga", 0.3333, 0.6667, 0.3879], ["Ga", 0.3333, 0.1667, 0.3879], ["Ga", 0.5, 0.5, 0.3879], ["Ga", 0.6667, 0.8333, 0.3879], ["Ga", 0.5, 0.0, 0.3879], ["Ga", 0.6667, 0.3333, 0.3879], ["Ga", 0.8333, 0.6667, 0.3879], ["Ga", 0.8333, 0.1667, 0.3879], ["N", 0.1667, 0.6667, 0.3739], ["N", 0.3333, 1.0, 0.3739], ["N", 0.1667, 0.1667, 0.3739], ["N", 0.3333, 0.5, 0.3739], ["N", 0.5, 0.8333, 0.3739], ["N", 0.5, 0.3333, 0.3739], ["N", 0.6667, 0.6667, 0.3739], ["N", 0.8333, 1.0, 0.3739], ["N", 0.6667, 0.1667, 0.3739], ["N", 0.8333, 0.5, 0.3739], ["N", 0.0, 0.8333, 0.3739], ["N", 1.0, 0.3333, 0.3739], ["H", 0.3333, 1.0, 0.3515], ["H", 0.1667, 0.1667, 0.3515], ["H", 0.3333, 0.5, 0.3515], ["H", 0.5, 0.8333, 0.3515], ["H", 0.6667, 0.6667, 0.3515], ["H", 0.6667, 0.1667, 0.3515], ["H", 0.8333, 0.5, 0.3515], ["H", 0.0, 0.8333, 0.3515], ["H", 1.0, 0.3333, 0.3515], ["Ga", 0.9872, 0.4923, 0.9976], ["Ga", 0.1656, 0.8333, 0.0003], ["Ga", 0.006, 0.0035, 0.0013], ["Ga", 0.1718, 0.3414, 0.0004], ["Ga", 0.3227, 0.669, 0.9995], ["Ga", 0.3334, 0.1665, 0.0007], ["Ga", 0.4992, 0.512, 0.999], ["Ga", 0.674, 0.8377, 0.9996], ["Ga", 0.5014, 0.9963, 0.9989], ["Ga", 0.6641, 0.3302, 0.9984], ["Ga", 0.8302, 0.6622, 0.9991], ["Ga", 0.8363, 0.166, 0.002], ["N", 0.1544, 0.663, 0.014], ["N", 0.3344, 0.0002, 0.0141], ["N", 0.1697, 0.1708, 0.0143], ["N", 0.3328, 0.5077, 0.0151], ["N", 0.5001, 0.8306, 0.0127], ["N", 0.4984, 0.3383, 0.0118], ["N", 0.6695, 0.6699, 0.0147], ["N", 0.8401, 0.0025, 0.0153], ["N", 0.6658, 0.1634, 0.0146], ["N", 0.8267, 0.496, 0.0145], ["N", 0.9983, 0.8336, 0.0132], ["N", 0.003, 0.3366, 0.0139], ["Ga", 0.1645, 0.6653, 0.0567], ["Ga", 0.3338, 0.9999, 0.057], ["Ga", 0.1673, 0.1677, 0.0573], ["Ga", 0.3339, 0.5014, 0.0571], ["Ga", 0.5002, 0.8328, 0.0562], ["Ga", 0.5009, 0.335, 0.056], ["Ga", 0.6673, 0.667, 0.0568], ["Ga", 0.8338, 0.0001, 0.0577], ["Ga", 0.6662, 0.1664, 0.0569], ["Ga", 0.8327, 0.4994, 0.0567], ["Ga", 0.9992, 0.8326, 0.0567], ["Ga", 0.0009, 0.3349, 0.0568], ["N", 0.0, 0.5, 0.0711], ["N", 0.1667, 0.8333, 0.0711], ["N", 0.0, 0.0, 0.0711], ["N", 0.1667, 0.3333, 0.0711], ["N", 0.3333, 0.6667, 0.0711], ["N", 0.3333, 0.1667, 0.0711], ["N", 0.5, 0.5, 0.0711], ["N", 0.6667, 0.8333, 0.0711], ["N", 0.5, 0.0, 0.0711], ["N", 0.6667, 0.3333, 0.0711], ["N", 0.8333, 0.6667, 0.0711], ["N", 0.8333, 0.1667, 0.0711], ["Ga", 0.0, 0.5, 0.114], ["Ga", 0.1667, 0.8333, 0.114], ["Ga", 0.0, 0.0, 0.114], ["Ga", 0.1667, 0.3333, 0.114], ["Ga", 0.3333, 0.6667, 0.114], ["Ga", 0.3333, 0.1667, 0.114], ["Ga", 0.5, 0.5, 0.114], ["Ga", 0.6667, 0.8333, 0.114], ["Ga", 0.5, 0.0, 0.114], ["Ga", 0.6667, 0.3333, 0.114], ["Ga", 0.8333, 0.6667, 0.114], ["Ga", 0.8333, 0.1667, 0.114], ["N", 0.1667, 0.6667, 0.1281], ["N", 0.3333, 1.0, 0.1281], ["N", 0.1667, 0.1667, 0.1281], ["N", 0.3333, 0.5, 0.1281], ["N", 0.5, 0.8333, 0.1281], ["N", 0.5, 0.3333, 0.1281], ["N", 0.6667, 0.6667, 0.1281], ["N", 0.8333, 1.0, 0.1281], ["N", 0.6667, 0.1667, 0.1281], ["N", 0.8333, 0.5, 0.1281], ["N", 0.0, 0.8333, 0.1281], ["N", 1.0, 0.3333, 0.1281], ["Ga", 0.1667, 0.6667, 0.1711], ["Ga", 0.3333, 1.0, 0.1711], ["Ga", 0.1667, 0.1667, 0.1711], ["Ga", 0.3333, 0.5, 0.1711], ["Ga", 0.5, 0.8333, 0.1711], ["Ga", 0.5, 0.3333, 0.1711], ["Ga", 0.6667, 0.6667, 0.1711], ["Ga", 0.8333, 1.0, 0.1711], ["Ga", 0.6667, 0.1667, 0.1711], ["Ga", 0.8333, 0.5, 0.1711], ["Ga", 0.0, 0.8333, 0.1711], ["Ga", 1.0, 0.3333, 0.1711], ["N", 0.0, 0.5, 0.1851], ["N", 0.1667, 0.8333, 0.1851], ["N", 0.0, 0.0, 0.1851], ["N", 0.1667, 0.3333, 0.1851], ["N", 0.3333, 0.6667, 0.1851], ["N", 0.3333, 0.1667, 0.1851], ["N", 0.5, 0.5, 0.1851], ["N", 0.6667, 0.8333, 0.1851], ["N", 0.5, 0.0, 0.1851], ["N", 0.6667, 0.3333, 0.1851], ["N", 0.8333, 0.6667, 0.1851], ["N", 0.8333, 0.1667, 0.1851], ["Ga", 0.0, 0.5, 0.2281], ["Ga", 0.1667, 0.8333, 0.2281], ["Ga", 0.0, 0.0, 0.2281], ["Ga", 0.1667, 0.3333, 0.2281], ["Ga", 0.3333, 0.6667, 0.2281], ["Ga", 0.3333, 0.1667, 0.2281], ["Ga", 0.5, 0.5, 0.2281], ["Ga", 0.6667, 0.8333, 0.2281], ["Ga", 0.5, 0.0, 0.2281], ["Ga", 0.6667, 0.3333, 0.2281], ["Ga", 0.8333, 0.6667, 0.2281], ["Ga", 0.8333, 0.1667, 0.2281], ["N", 0.1667, 0.6667, 0.2421], ["N", 0.3333, 1.0, 0.2421], ["N", 0.1667, 0.1667, 0.2421], ["N", 0.3333, 0.5, 0.2421], ["N", 0.5, 0.8333, 0.2421], ["N", 0.5, 0.3333, 0.2421], ["N", 0.6667, 0.6667, 0.2421], ["N", 0.8333, 1.0, 0.2421], ["N", 0.6667, 0.1667, 0.2421], ["N", 0.8333, 0.5, 0.2421], ["N", 0.0, 0.8333, 0.2421], ["N", 1.0, 0.3333, 0.2421], ["H", 0.3333, 1.0, 0.2645], ["H", 0.1667, 0.1667, 0.2645], ["H", 0.3333, 0.5, 0.2645], ["H", 0.5, 0.8333, 0.2645], ["H", 0.6667, 0.6667, 0.2645], ["H", 0.6667, 0.1667, 0.2645], ["H", 0.8333, 0.5, 0.2645], ["H", 0.0, 0.8333, 0.2645], ["H", 1.0, 0.3333, 0.2645], ["N", 0.9693, 0.3838, 0.7885], ["Si", 0.7445, 0.5417, 0.7273], ["N", 0.0219, 0.6608, 0.8026], ["Si", 0.7625, 0.3558, 0.8851], ["N", 0.8978, 0.624, 0.7483], ["N", 0.5929, 0.4921, 0.8591], ["Si", 0.8021, 0.2771, 0.9464], ["Si", 0.32, 0.5496, 0.6706], ["N", 0.1259, 0.7633, 0.8586], ["N", 0.3562, 0.3519, 0.7169], ["N", 0.7451, 0.4757, 0.9062], ["N", 0.8037, 0.257, 0.9082], ["N", 0.6365, 0.2364, 0.8604], ["Si", 0.6848, 0.142, 0.8388], ["N", 0.4947, 0.1858, 0.709], ["N", 0.4795, 0.031, 0.7736], ["N", 0.3914, 0.8066, 0.7415], ["N", 0.126, 0.2056, 0.8044], ["N", 0.7304, 0.1278, 0.7055], ["Si", 0.6732, 0.2465, 0.7192], ["Si", 0.3205, 0.5617, 0.8365], ["Si", 0.6788, 0.6864, 0.9472], ["N", 0.3795, 0.7106, 0.8578], ["N", 0.8493, 0.0239, 0.9091], ["Si", 0.6257, 0.9764, 0.6843], ["N", 0.9736, 0.8055, 0.7059], ["N", 0.0243, 0.6414, 0.9155], ["N", 0.7503, 0.6874, 0.7883], ["N", 0.0534, 0.0491, 0.9532], ["N", 0.4883, 0.597, 0.659], ["Si", 0.6979, 0.5824, 0.8855], ["N", 0.7204, 0.2396, 0.7535], ["Si", 0.5416, 0.7972, 0.7414], ["Si", 0.4697, 0.1366, 0.8731], ["N", 0.0559, 0.3284, 0.8814], ["N", 0.3443, 0.1313, 0.6563], ["Si", 0.9839, 0.6388, 0.8781], ["N", 0.267, 0.6396, 0.958], ["N", 0.181, 0.859, 0.755], ["N", 0.318, 0.1413, 0.9543], ["N", 0.1302, 0.6747, 0.7097], ["N", 0.3113, 0.4204, 0.8551], ["N", 0.9268, 0.1565, 0.7577], ["Si", 0.0455, 0.0438, 0.8206], ["N", 0.6437, 0.2738, 0.9576], ["N", 0.4455, 0.3688, 0.8052], ["Si", 0.2313, 0.3862, 0.8887], ["Si", 0.2114, 0.3762, 0.7227], ["Si", 0.1447, 0.8077, 0.8207], ["Si", 0.1414, 0.6663, 0.672], ["Si", 0.2088, 0.2183, 0.9438], ["N", 0.0513, 0.0243, 0.859], ["Si", 0.7011, 0.8588, 0.8996], ["N", 0.8667, 0.9632, 0.8119], ["N", 0.2128, 0.2383, 0.9062], ["Si", 0.0401, 0.2731, 0.7798], ["N", 0.9025, 0.0187, 0.7055], ["Si", 0.4395, 0.3775, 0.8462], ["N", 0.917, 0.1733, 0.6543], ["Si", 0.9643, 0.7827, 0.6689], ["Si", 0.2861, 0.2742, 0.785], ["N", 0.2774, 0.1472, 0.7612], ["Si", 0.7566, 0.971, 0.838], ["Si", 0.7933, 0.3312, 0.7849], ["N", 0.4739, 0.9906, 0.9577], ["N", 0.8312, 0.144, 0.8541], ["Si", 0.1772, 0.7082, 0.9382], ["Si", 0.5063, 0.1672, 0.6709], ["N", 0.1933, 0.3899, 0.6566], ["Si", 0.6188, 0.7183, 0.6823], ["Si", 0.4723, 0.943, 0.9228], ["N", 0.8371, 0.6268, 0.6568], ["N", 0.2287, 0.363, 0.9594], ["N", 0.3013, 0.7992, 0.9097], ["N", 0.8472, 0.1575, 0.9603], ["Si", 0.3364, 0.5352, 0.9469], ["N", 0.1562, 0.831, 0.958], ["Si", 0.8681, 0.6255, 0.7857], ["Si", 0.249, 0.6534, 0.7298], ["Si", 0.6448, 0.0751, 0.7733], ["N", 0.3, 0.8224, 0.8082], ["N", 0.8729, 0.7043, 0.872], ["Si", 0.864, 0.5499, 0.9368], ["Si", 0.3386, 0.5607, 0.7744], ["N", 0.9821, 0.4795, 0.6609], ["Si", 0.0041, 0.9624, 0.7208], ["N", 0.7201, 0.8825, 0.6594], ["N", 0.9761, 0.9324, 0.758], ["Si", 0.9055, 0.8648, 0.8657], ["N", 0.7493, 0.8575, 0.8635], ["Si", 0.4859, 0.147, 0.9456], ["N", 0.4743, 0.6191, 0.7493], ["Si", 0.6114, 0.4816, 0.7878], ["Si", 0.8022, 0.4581, 0.6699], ["Si", 0.8863, 0.1799, 0.8905], ["N", 0.1844, 0.9734, 0.9032], ["N", 0.6737, 0.909, 0.7653], ["N", 0.576, 0.8214, 0.7038], ["N", 0.1853, 0.0611, 0.7072], ["Si", 0.244, 0.8764, 0.8832], ["N", 0.7453, 0.8597, 0.9595], ["Si", 0.0489, 0.7414, 0.731], ["Si", 0.3411, 0.8769, 0.7697], ["N", 0.6805, 0.699, 0.9095], ["Si", 0.8682, 0.0231, 0.947], ["N", 0.1238, 0.9495, 0.8086], ["N", 0.5461, 0.8528, 0.907], ["N", 0.5051, 0.5832, 0.9594], ["N", 0.2852, 0.6747, 0.6574], ["Si", 0.0911, 0.5524, 0.7957], ["N", 0.7686, 0.4239, 0.7066], ["N", 0.6539, 0.3181, 0.6555], ["N", 0.5284, 0.0221, 0.6621], ["N", 0.1449, 0.5112, 0.8295], ["N", 0.7219, 0.1799, 0.8039], ["N", 0.2802, 0.5425, 0.7081], ["N", 0.6544, 0.6153, 0.7072], ["Si", 0.3431, 0.188, 0.7243], ["N", 0.4105, 0.6108, 0.8063], ["N", 0.9138, 0.4481, 0.9574], ["N", 0.3236, 0.5421, 0.9085], ["N", 0.5969, 0.4514, 0.7502], ["N", 0.7962, 0.6325, 0.9575], ["Si", 0.8047, 0.8687, 0.7787], ["N", 0.363, 0.2036, 0.863], ["N", 0.4832, 0.0987, 0.9095], ["N", 0.0101, 0.9597, 0.6563], ["Si", 0.891, 0.1546, 0.7228], ["Si", 0.8916, 0.0178, 0.6683], ["N", 0.223, 0.376, 0.7638], ["N", 0.91, 0.4672, 0.8635], ["Si", 0.1912, 0.0141, 0.6716], ["Si", 0.0311, 0.3336, 0.6708], ["N", 0.3844, 0.9678, 0.8604], ["Si", 0.3894, 0.7094, 0.8945], ["Si", 0.506, 0.508, 0.7289], ["N", 0.0407, 0.3025, 0.7081], ["Si", 0.1429, 0.9766, 0.7709], ["Si", 0.2037, 0.1141, 0.8817], ["N", 0.5964, 0.9592, 0.8343], ["N", 0.7508, 0.4548, 0.7958], ["Si", 0.4192, 0.8614, 0.8373], ["Si", 0.1645, 0.9722, 0.9419], ["N", 0.1332, 0.8176, 0.6589], ["Si", 0.0235, 0.4139, 0.8544], ["N", 0.202, 0.5951, 0.7658]]}, "structure_after_r2scan": {"lattice_angstrom": [[9.567, 5.524, 0.0], [-9.567, 5.524, 0.0], [0.0, 0.0, 45.546]], "sites_fractional": [["Ga", 0.9975, 0.4932, 0.6158], ["Ga", 0.1664, 0.8307, 0.6149], ["Ga", 0.0045, 0.9942, 0.6129], ["Ga", 0.1741, 0.3391, 0.6163], ["Ga", 0.329, 0.67, 0.6166], ["Ga", 0.338, 0.1657, 0.6157], ["Ga", 0.4999, 0.5142, 0.6201], ["Ga", 0.6736, 0.8363, 0.6172], ["Ga", 0.5055, 0.9967, 0.6194], ["Ga", 0.6616, 0.325, 0.6144], ["Ga", 0.8301, 0.6535, 0.6147], ["Ga", 0.8438, 0.1666, 0.6158], ["N", 0.1607, 0.6633, 0.6013], ["N", 0.3376, 0.9955, 0.6022], ["N", 0.1702, 0.1669, 0.6027], ["N", 0.3369, 0.5066, 0.6016], ["N", 0.5034, 0.8322, 0.6037], ["N", 0.4984, 0.34, 0.6032], ["N", 0.6699, 0.6678, 0.603], ["N", 0.8385, 0.9981, 0.601], ["N", 0.6706, 0.1603, 0.6022], ["N", 0.8311, 0.4901, 0.6008], ["N", 0.998, 0.8248, 0.6007], ["N", 0.0052, 0.3343, 0.601], ["Ga", 0.1657, 0.6659, 0.5588], ["Ga", 0.3347, 0.9992, 0.5593], ["Ga", 0.1678, 0.1678, 0.5592], ["Ga", 0.3345, 0.5011, 0.5593], ["Ga", 0.5005, 0.8338, 0.56], ["Ga", 0.4995, 0.3355, 0.5598], ["Ga", 0.6661, 0.6664, 0.5597], ["Ga", 0.8333, 0.9998, 0.5586], ["Ga", 0.6669, 0.165, 0.5594], ["Ga", 0.8335, 0.4985, 0.5584], ["Ga", 0.9997, 0.8317, 0.5582], ["Ga", 0.0007, 0.3337, 0.5587], ["N", 0.0, 0.5, 0.5449], ["N", 0.1667, 0.8333, 0.5449], ["N", 0.0, 0.0, 0.5449], ["N", 0.1667, 0.3333, 0.5449], ["N", 0.3333, 0.6667, 0.5449], ["N", 0.3333, 0.1667, 0.5449], ["N", 0.5, 0.5, 0.5449], ["N", 0.6667, 0.8333, 0.5449], ["N", 0.5, 0.0, 0.5449], ["N", 0.6667, 0.3333, 0.5449], ["N", 0.8333, 0.6667, 0.5449], ["N", 0.8333, 0.1667, 0.5449], ["Ga", 0.0, 0.5, 0.502], ["Ga", 0.1667, 0.8333, 0.502], ["Ga", 0.0, 0.0, 0.502], ["Ga", 0.1667, 0.3333, 0.502], ["Ga", 0.3333, 0.6667, 0.502], ["Ga", 0.3333, 0.1667, 0.502], ["Ga", 0.5, 0.5, 0.502], ["Ga", 0.6667, 0.8333, 0.502], ["Ga", 0.5, 0.0, 0.502], ["Ga", 0.6667, 0.3333, 0.502], ["Ga", 0.8333, 0.6667, 0.502], ["Ga", 0.8333, 0.1667, 0.502], ["N", 0.1667, 0.6667, 0.4879], ["N", 0.3333, 1.0, 0.4879], ["N", 0.1667, 0.1667, 0.4879], ["N", 0.3333, 0.5, 0.4879], ["N", 0.5, 0.8333, 0.4879], ["N", 0.5, 0.3333, 0.4879], ["N", 0.6667, 0.6667, 0.4879], ["N", 0.8333, 1.0, 0.4879], ["N", 0.6667, 0.1667, 0.4879], ["N", 0.8333, 0.5, 0.4879], ["N", 0.0, 0.8333, 0.4879], ["N", 1.0, 0.3333, 0.4879], ["Ga", 0.1667, 0.6667, 0.445], ["Ga", 0.3333, 1.0, 0.445], ["Ga", 0.1667, 0.1667, 0.445], ["Ga", 0.3333, 0.5, 0.445], ["Ga", 0.5, 0.8333, 0.445], ["Ga", 0.5, 0.3333, 0.445], ["Ga", 0.6667, 0.6667, 0.445], ["Ga", 0.8333, 1.0, 0.445], ["Ga", 0.6667, 0.1667, 0.445], ["Ga", 0.8333, 0.5, 0.445], ["Ga", 0.0, 0.8333, 0.445], ["Ga", 1.0, 0.3333, 0.445], ["N", 0.0, 0.5, 0.4309], ["N", 0.1667, 0.8333, 0.4309], ["N", 0.0, 0.0, 0.4309], ["N", 0.1667, 0.3333, 0.4309], ["N", 0.3333, 0.6667, 0.4309], ["N", 0.3333, 0.1667, 0.4309], ["N", 0.5, 0.5, 0.4309], ["N", 0.6667, 0.8333, 0.4309], ["N", 0.5, 0.0, 0.4309], ["N", 0.6667, 0.3333, 0.4309], ["N", 0.8333, 0.6667, 0.4309], ["N", 0.8333, 0.1667, 0.4309], ["Ga", 0.0, 0.5, 0.3879], ["Ga", 0.1667, 0.8333, 0.3879], ["Ga", 0.0, 0.0, 0.3879], ["Ga", 0.1667, 0.3333, 0.3879], ["Ga", 0.3333, 0.6667, 0.3879], ["Ga", 0.3333, 0.1667, 0.3879], ["Ga", 0.5, 0.5, 0.3879], ["Ga", 0.6667, 0.8333, 0.3879], ["Ga", 0.5, 0.0, 0.3879], ["Ga", 0.6667, 0.3333, 0.3879], ["Ga", 0.8333, 0.6667, 0.3879], ["Ga", 0.8333, 0.1667, 0.3879], ["N", 0.1667, 0.6667, 0.3739], ["N", 0.3333, 1.0, 0.3739], ["N", 0.1667, 0.1667, 0.3739], ["N", 0.3333, 0.5, 0.3739], ["N", 0.5, 0.8333, 0.3739], ["N", 0.5, 0.3333, 0.3739], ["N", 0.6667, 0.6667, 0.3739], ["N", 0.8333, 1.0, 0.3739], ["N", 0.6667, 0.1667, 0.3739], ["N", 0.8333, 0.5, 0.3739], ["N", 0.0, 0.8333, 0.3739], ["N", 1.0, 0.3333, 0.3739], ["H", 0.3333, 1.0, 0.3515], ["H", 0.1667, 0.1667, 0.3515], ["H", 0.3333, 0.5, 0.3515], ["H", 0.5, 0.8333, 0.3515], ["H", 0.6667, 0.6667, 0.3515], ["H", 0.6667, 0.1667, 0.3515], ["H", 0.8333, 0.5, 0.3515], ["H", 0.0, 0.8333, 0.3515], ["H", 1.0, 0.3333, 0.3515], ["Ga", 0.9864, 0.4929, 0.9977], ["Ga", 0.1643, 0.8334, 0.0004], ["Ga", 0.0046, 0.0039, 0.0013], ["Ga", 0.171, 0.3415, 0.0005], ["Ga", 0.3215, 0.6688, 0.9995], ["Ga", 0.3319, 0.1662, 0.0008], ["Ga", 0.498, 0.5124, 0.9991], ["Ga", 0.673, 0.8381, 0.9997], ["Ga", 0.5, 0.9966, 0.9991], ["Ga", 0.6628, 0.3309, 0.9985], ["Ga", 0.8287, 0.6622, 0.9992], ["Ga", 0.8347, 0.1669, 0.0023], ["N", 0.1539, 0.6635, 0.0141], ["N", 0.3332, 0.0005, 0.0142], ["N", 0.1687, 0.171, 0.0143], ["N", 0.3319, 0.5078, 0.0151], ["N", 0.4991, 0.8308, 0.0127], ["N", 0.497, 0.3383, 0.0119], ["N", 0.6683, 0.6703, 0.0147], ["N", 0.8389, 0.003, 0.0154], ["N", 0.6645, 0.1641, 0.0147], ["N", 0.8258, 0.4965, 0.0146], ["N", 0.997, 0.834, 0.0134], ["N", 0.0025, 0.3376, 0.0139], ["Ga", 0.1643, 0.6654, 0.0567], ["Ga", 0.3337, 1.0, 0.057], ["Ga", 0.1671, 0.1676, 0.0573], ["Ga", 0.3337, 0.5015, 0.0572], ["Ga", 0.5, 0.8328, 0.0563], ["Ga", 0.5005, 0.3349, 0.056], ["Ga", 0.6672, 0.6671, 0.0569], ["Ga", 0.8339, 0.0001, 0.0577], ["Ga", 0.6659, 0.1663, 0.057], ["Ga", 0.8325, 0.4995, 0.0568], ["Ga", 0.999, 0.8327, 0.0567], ["Ga", 0.0009, 0.3351, 0.0568], ["N", 0.0, 0.5, 0.0711], ["N", 0.1667, 0.8333, 0.0711], ["N", 0.0, 0.0, 0.0711], ["N", 0.1667, 0.3333, 0.0711], ["N", 0.3333, 0.6667, 0.0711], ["N", 0.3333, 0.1667, 0.0711], ["N", 0.5, 0.5, 0.0711], ["N", 0.6667, 0.8333, 0.0711], ["N", 0.5, 0.0, 0.0711], ["N", 0.6667, 0.3333, 0.0711], ["N", 0.8333, 0.6667, 0.0711], ["N", 0.8333, 0.1667, 0.0711], ["Ga", 0.0, 0.5, 0.114], ["Ga", 0.1667, 0.8333, 0.114], ["Ga", 0.0, 0.0, 0.114], ["Ga", 0.1667, 0.3333, 0.114], ["Ga", 0.3333, 0.6667, 0.114], ["Ga", 0.3333, 0.1667, 0.114], ["Ga", 0.5, 0.5, 0.114], ["Ga", 0.6667, 0.8333, 0.114], ["Ga", 0.5, 0.0, 0.114], ["Ga", 0.6667, 0.3333, 0.114], ["Ga", 0.8333, 0.6667, 0.114], ["Ga", 0.8333, 0.1667, 0.114], ["N", 0.1667, 0.6667, 0.1281], ["N", 0.3333, 1.0, 0.1281], ["N", 0.1667, 0.1667, 0.1281], ["N", 0.3333, 0.5, 0.1281], ["N", 0.5, 0.8333, 0.1281], ["N", 0.5, 0.3333, 0.1281], ["N", 0.6667, 0.6667, 0.1281], ["N", 0.8333, 1.0, 0.1281], ["N", 0.6667, 0.1667, 0.1281], ["N", 0.8333, 0.5, 0.1281], ["N", 0.0, 0.8333, 0.1281], ["N", 1.0, 0.3333, 0.1281], ["Ga", 0.1667, 0.6667, 0.1711], ["Ga", 0.3333, 1.0, 0.1711], ["Ga", 0.1667, 0.1667, 0.1711], ["Ga", 0.3333, 0.5, 0.1711], ["Ga", 0.5, 0.8333, 0.1711], ["Ga", 0.5, 0.3333, 0.1711], ["Ga", 0.6667, 0.6667, 0.1711], ["Ga", 0.8333, 1.0, 0.1711], ["Ga", 0.6667, 0.1667, 0.1711], ["Ga", 0.8333, 0.5, 0.1711], ["Ga", 0.0, 0.8333, 0.1711], ["Ga", 1.0, 0.3333, 0.1711], ["N", 0.0, 0.5, 0.1851], ["N", 0.1667, 0.8333, 0.1851], ["N", 0.0, 0.0, 0.1851], ["N", 0.1667, 0.3333, 0.1851], ["N", 0.3333, 0.6667, 0.1851], ["N", 0.3333, 0.1667, 0.1851], ["N", 0.5, 0.5, 0.1851], ["N", 0.6667, 0.8333, 0.1851], ["N", 0.5, 0.0, 0.1851], ["N", 0.6667, 0.3333, 0.1851], ["N", 0.8333, 0.6667, 0.1851], ["N", 0.8333, 0.1667, 0.1851], ["Ga", 0.0, 0.5, 0.2281], ["Ga", 0.1667, 0.8333, 0.2281], ["Ga", 0.0, 0.0, 0.2281], ["Ga", 0.1667, 0.3333, 0.2281], ["Ga", 0.3333, 0.6667, 0.2281], ["Ga", 0.3333, 0.1667, 0.2281], ["Ga", 0.5, 0.5, 0.2281], ["Ga", 0.6667, 0.8333, 0.2281], ["Ga", 0.5, 0.0, 0.2281], ["Ga", 0.6667, 0.3333, 0.2281], ["Ga", 0.8333, 0.6667, 0.2281], ["Ga", 0.8333, 0.1667, 0.2281], ["N", 0.1667, 0.6667, 0.2421], ["N", 0.3333, 1.0, 0.2421], ["N", 0.1667, 0.1667, 0.2421], ["N", 0.3333, 0.5, 0.2421], ["N", 0.5, 0.8333, 0.2421], ["N", 0.5, 0.3333, 0.2421], ["N", 0.6667, 0.6667, 0.2421], ["N", 0.8333, 1.0, 0.2421], ["N", 0.6667, 0.1667, 0.2421], ["N", 0.8333, 0.5, 0.2421], ["N", 0.0, 0.8333, 0.2421], ["N", 1.0, 0.3333, 0.2421], ["H", 0.3333, 1.0, 0.2645], ["H", 0.1667, 0.1667, 0.2645], ["H", 0.3333, 0.5, 0.2645], ["H", 0.5, 0.8333, 0.2645], ["H", 0.6667, 0.6667, 0.2645], ["H", 0.6667, 0.1667, 0.2645], ["H", 0.8333, 0.5, 0.2645], ["H", 0.0, 0.8333, 0.2645], ["H", 1.0, 0.3333, 0.2645], ["N", 0.9701, 0.3805, 0.7894], ["Si", 0.7442, 0.5387, 0.7278], ["N", 0.0214, 0.6584, 0.8029], ["Si", 0.7602, 0.3564, 0.8852], ["N", 0.8975, 0.6211, 0.7486], ["N", 0.5908, 0.4904, 0.8594], ["Si", 0.801, 0.2779, 0.9464], ["Si", 0.3194, 0.5457, 0.6711], ["N", 0.124, 0.7613, 0.8587], ["N", 0.3553, 0.3481, 0.7175], ["N", 0.7438, 0.4771, 0.9064], ["N", 0.8017, 0.2579, 0.9085], ["N", 0.6338, 0.2353, 0.8609], ["Si", 0.6833, 0.1427, 0.8391], ["N", 0.4945, 0.1832, 0.7093], ["N", 0.4768, 0.0296, 0.7734], ["N", 0.3917, 0.8036, 0.7417], ["N", 0.1262, 0.2037, 0.8046], ["N", 0.7285, 0.123, 0.7063], ["Si", 0.673, 0.2438, 0.7198], ["Si", 0.3193, 0.5607, 0.8368], ["Si", 0.6766, 0.6864, 0.9472], ["N", 0.3795, 0.7103, 0.8581], ["N", 0.8472, 0.0262, 0.9097], ["Si", 0.6231, 0.9732, 0.6853], ["N", 0.9745, 0.8033, 0.7062], ["N", 0.0222, 0.6414, 0.9155], ["N", 0.7494, 0.6825, 0.7891], ["N", 0.0512, 0.049, 0.9538], ["N", 0.4876, 0.5924, 0.6594], ["Si", 0.6965, 0.5839, 0.8854], ["N", 0.7228, 0.2397, 0.7538], ["Si", 0.5415, 0.7939, 0.742], ["Si", 0.4666, 0.1353, 0.8732], ["N", 0.0542, 0.3284, 0.882], ["N", 0.3435, 0.1279, 0.6566], ["Si", 0.9805, 0.6374, 0.8778], ["N", 0.2648, 0.6391, 0.9582], ["N", 0.1803, 0.8553, 0.7555], ["N", 0.3157, 0.1403, 0.9548], ["N", 0.1306, 0.6722, 0.71], ["N", 0.3101, 0.4196, 0.8555], ["N", 0.9287, 0.1515, 0.7582], ["Si", 0.0484, 0.0431, 0.821], ["N", 0.6425, 0.2748, 0.9579], ["N", 0.4452, 0.3667, 0.8057], ["Si", 0.229, 0.3854, 0.8889], ["Si", 0.211, 0.3729, 0.7231], ["Si", 0.1445, 0.8051, 0.8208], ["Si", 0.1415, 0.6629, 0.6726], ["Si", 0.2062, 0.2176, 0.9438], ["N", 0.0499, 0.0233, 0.8592], ["Si", 0.7008, 0.8601, 0.9001], ["N", 0.8673, 0.9548, 0.8137], ["N", 0.211, 0.2374, 0.9064], ["Si", 0.0402, 0.2707, 0.7801], ["N", 0.9024, 0.0153, 0.7059], ["Si", 0.4371, 0.376, 0.8464], ["N", 0.9152, 0.1692, 0.6549], ["Si", 0.9641, 0.7799, 0.6695], ["Si", 0.2865, 0.2716, 0.7854], ["N", 0.2769, 0.1445, 0.7616], ["Si", 0.7557, 0.9723, 0.8384], ["Si", 0.7951, 0.3299, 0.7853], ["N", 0.4727, 0.9915, 0.9579], ["N", 0.831, 0.1463, 0.8544], ["Si", 0.1745, 0.7075, 0.9382], ["Si", 0.506, 0.1648, 0.6713], ["N", 0.1921, 0.3863, 0.6568], ["Si", 0.6183, 0.7145, 0.6827], ["Si", 0.4694, 0.9421, 0.9229], ["N", 0.8376, 0.6242, 0.6569], ["N", 0.2271, 0.3624, 0.9597], ["N", 0.2998, 0.7984, 0.9098], ["N", 0.8459, 0.1585, 0.9607], ["Si", 0.3345, 0.5344, 0.9469], ["N", 0.1538, 0.8303, 0.9583], ["Si", 0.8683, 0.6221, 0.7859], ["Si", 0.2492, 0.6504, 0.7303], ["Si", 0.6406, 0.0756, 0.7737], ["N", 0.2992, 0.8189, 0.8086], ["N", 0.87, 0.7042, 0.8717], ["Si", 0.8626, 0.5511, 0.9367], ["Si", 0.3378, 0.557, 0.7746], ["N", 0.9811, 0.4764, 0.6612], ["Si", 0.0038, 0.959, 0.7216], ["N", 0.7208, 0.8767, 0.6596], ["N", 0.9749, 0.9271, 0.7587], ["Si", 0.9001, 0.8618, 0.8626], ["N", 0.7462, 0.8589, 0.8641], ["Si", 0.4849, 0.1474, 0.9456], ["N", 0.4726, 0.6151, 0.7494], ["Si", 0.6119, 0.479, 0.7885], ["Si", 0.8017, 0.4552, 0.6704], ["Si", 0.8861, 0.1815, 0.8909], ["N", 0.1835, 0.9729, 0.9036], ["N", 0.6728, 0.9045, 0.7662], ["N", 0.5772, 0.8187, 0.7042], ["N", 0.1852, 0.0569, 0.7078], ["Si", 0.2408, 0.8748, 0.8832], ["N", 0.7432, 0.8599, 0.9597], ["Si", 0.0492, 0.7386, 0.7315], ["Si", 0.3415, 0.8749, 0.7699], ["N", 0.6788, 0.6993, 0.9098], ["Si", 0.8662, 0.0238, 0.9472], ["N", 0.1256, 0.9482, 0.8091], ["N", 0.5444, 0.8523, 0.9076], ["N", 0.5031, 0.5828, 0.9597], ["N", 0.2845, 0.6706, 0.6576], ["Si", 0.0916, 0.5505, 0.7963], ["N", 0.7679, 0.4212, 0.7069], ["N", 0.6532, 0.3156, 0.6558], ["N", 0.5289, 0.0196, 0.6622], ["N", 0.1438, 0.5109, 0.8304], ["N", 0.7205, 0.1789, 0.8043], ["N", 0.2779, 0.5382, 0.7082], ["N", 0.654, 0.6121, 0.7076], ["Si", 0.3425, 0.1846, 0.7249], ["N", 0.4088, 0.6055, 0.8066], ["N", 0.9121, 0.4492, 0.9576], ["N", 0.3221, 0.5416, 0.9087], ["N", 0.597, 0.4487, 0.7507], ["N", 0.7941, 0.6325, 0.9578], ["Si", 0.8033, 0.8633, 0.7795], ["N", 0.3607, 0.2028, 0.8634], ["N", 0.48, 0.0978, 0.9097], ["N", 0.0107, 0.9571, 0.6567], ["Si", 0.8907, 0.1508, 0.7235], ["Si", 0.8904, 0.0135, 0.6689], ["N", 0.222, 0.3719, 0.7639], ["N", 0.9083, 0.4657, 0.8638], ["Si", 0.1909, 0.0098, 0.6723], ["Si", 0.0301, 0.3294, 0.6714], ["N", 0.3814, 0.9664, 0.8606], ["Si", 0.3888, 0.7089, 0.8946], ["Si", 0.5056, 0.504, 0.7294], ["N", 0.04, 0.2987, 0.7085], ["Si", 0.1433, 0.9736, 0.7713], ["Si", 0.2008, 0.1123, 0.8819], ["N", 0.5954, 0.9603, 0.835], ["N", 0.7511, 0.4522, 0.7961], ["Si", 0.4179, 0.8606, 0.8376], ["Si", 0.1629, 0.9717, 0.942], ["N", 0.1336, 0.8148, 0.6593], ["Si", 0.0187, 0.4087, 0.854], ["N", 0.2013, 0.591, 0.7662]]}, "definitions": "The barrier for holes is the channel's valence edge less the insulator's, and that for electrons is the insulator's conduction edge less the channel's. By our own rule, the glass's valence edge passes over one filled level for every 20 anions, which in oxides usually puts it 0.2 to 0.7 eV under the highest, and with nitrogen can put it further. Its conduction edge passes over up to as many empty levels that are spread over fewer than ten atoms.", "run_times": ["r²SCAN and HSE06 on the channel's crystal (4 atoms): 11 s on 16 vCPUs (Intel Xeon).", "melt, quench and vibrations of the glass with PET-MAD, 6 runs (133 atoms): 1,193 to 2,616 s each on 4 vCPUs (AMD EPYC, Intel Xeon).", "r²SCAN relaxation of the glass in the DFT code, 4 runs (133 atoms): 79 to 290 s each on 16 vCPUs (AMD EPYC, Intel Xeon).", "levels of the glass in the DFT code, once with HSE06 and twice with dielectric-dependent PBE0, 4 runs (133 atoms): 159 to 554 s each on 16 vCPUs (AMD EPYC).", "r²SCAN relaxation of the glass in the DFT code, with no result, 2 runs: 426 to 489 s each on 16 vCPUs (AMD EPYC, Intel Xeon).", "melt and quench of the insulator on the channel with PET-MAD, 10 runs (314 atoms): 800 to 1,929 s each on 16 vCPUs (AMD EPYC, Intel Xeon).", "r²SCAN relaxation of the stack in the DFT code, 10 runs (404 atoms): 319 to 2,938 s each on 16 vCPUs (AMD EPYC, Intel Xeon)."]}